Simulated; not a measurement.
{"formula": "NiAuTe2", "space_group": "R-3m", "property": "electric field gradients and quadrupole couplings", "method": {"name": "r²SCAN+rVV10", "program": "our DFT code", "known_error": "These runs use our DFT code's usual PAW data, as the ground state did."}, "notes": ["The gradients are for atoms at rest. Vzz is the tensor's principal value of largest size. A coupling is the size of eQVzz/h, for the isotope's tabulated quadrupole moment Q (Stone, IAEA, INDC(NDS)-0833, 2021).", "Spin–orbit coupling is left out, which can move the gradients at and beside Au and Te. In our tests it moved some heavy elements' by next to nothing, and Bi's in Bi₂Se₃ by over half.", "The gradients are those of the magnetic state, whose order, uneven filling of the orbitals or slight distortion can give a site a gradient or an asymmetry that the structure's symmetry forbids. Where it makes a site's atoms differ, the largest is given. An NQR line leaves out the hyperfine field of that order, which would split it.", "The remaining notes are on the crystal's structure and ground state.", "r²SCAN+rVV10 can give a metal moments that are too large, or that the real one lacks, and can choose the wrong order."], "caution": "Some of these results are doubtful; see the notes after them.", "values": {"sites": {"Ni": {"Vzz_1e21_V_per_m2": 3.08, "asymmetry": 0.0, "isotope": "61Ni", "quadrupole_coupling_size_MHz": 12.1, "highest_NQR_line_MHz": 6.03}, "Au": {"Vzz_1e21_V_per_m2": -38.6, "asymmetry": 0.0, "Vzz_axis": "along c (towards a neighbouring Te)", "isotope": "197Au", "quadrupole_coupling_size_MHz": 511, "highest_NQR_line_MHz": 255}, "Te": {"Vzz_1e21_V_per_m2": 2.17, "asymmetry": 0.0}}}, "structure": {"cell": {"a": 3.788, "c": 23.794}, "sites": [["Ni", "3a", 0, 0, 0], ["Au", "3b", 0, 0, 0.5], ["Te", "6c", 0, 0, 0.3915]], "relaxed_in": "r²SCAN+rVV10", "starting_structure": "a calculated one from the Alexandria database"}, "ground_state": {"method": "r²SCAN+rVV10", "program": "our DFT code", "energy_above_hull_meV_per_atom": 123, "magnetic_order": "antiferromagnetic"}, "notes_on_the_results": {"notes": ["By Löwdin's projections in our DFT code, Au's d orbitals hold 9.76 electrons, and dxy + dx²−y² − (dxz + dyz)/2 − dz² is +0.18, with z along the axis of Vzz. These counts move charge from anions to cations, so they compare only between sites with like neighbours, and to about 0.03 electron. A positive imbalance makes Vzz more positive, but uneven p orbitals, which aren't counted, often outweigh it.", "The gradient at Au is less sure than the known error says. Those of linear gold(I) were 11 to 38% too small, and those of square-planar gold(III) up to 1.9 mm/s off, most of all where the measured one is near zero.", "The gradient at Ni is less sure than the known error says. In our repeats of gradients over 0.3 × 10²¹ V/m² that passed our other checks, our DFT code's and VASP's sizes differed by over a quarter at 17 of 48 sites of Ni, against 4% of the sites of most other elements.", "At Ni and Te, a coarser mesh of k-points may change the gradient by up to a quarter, or by 0.04 × 10²¹ V/m² where it is small."]}, "run_times": {"this_property": ["Our DFT code, r²SCAN+rVV10 single point with electric field gradients (8 atoms, 2,312 k-points, spin-polarised): 5.6 min on 16 vCPUs (Intel Xeon).", "Our DFT code, r²SCAN+rVV10 single point with electric field gradients on a coarser k-mesh as a check (8 atoms, 1,323 k-points, spin-polarised): 80 s on 16 vCPUs (Intel Xeon).", "Our DFT code, r²SCAN+rVV10 single point (8 atoms, 578 k-points, spin-polarised): 34 s on 16 vCPUs (AMD EPYC).", "Together these used 2.0 vCPU-hours."]}}